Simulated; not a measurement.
{"formula": "La5Y2In4", "space_group": "P2/m", "property": "Bader charges", "method": {"name": "r²SCAN, with Bader's analysis of the density", "program": "our DFT code", "known_error": "In our tests on over 100 crystals, our DFT code's and VASP's mean charges of an element differed by 0.01 e in the median, and by about 0.3 e at most, in perchlorates, where our DFT code's match a calculation with all the electrons."}, "notes": ["Sites are numbered by element in the order of the structure's list, and are given only where an element's atoms differ by 0.05 e or more.", "A Bader charge is not an oxidation state: in a salt it's usually smaller, and in an alloy it also counts how the atoms share the space.", "Our own script averages the atoms' charges, and gives any maximum of the density on a bond between two like atoms of a non-metal or metalloid to those atoms.", "Electrons between the atoms, as in an electride, count as an atom's unless the density has a maximum there."], "caution": "The crystal's structure or ground state is in some doubt; see the notes after the results.", "values": {"mean_charges_e": {"La": 0.8, "Y": 1.23, "In": -1.61}, "charges_of_unlike_sites_e": {"La1": 0.48, "La2": 0.87, "La3": 0.88, "In1": -1.65, "In2": -1.57}, "mean_basin_volumes_Å3": {"La": 29.9, "Y": 19.5, "In": 37.7}}, "structure": {"cell": {"a": 9.021, "b": 3.437, "c": 10.989, "beta": 95.47}, "sites": [["La", "1a", 0, 0, 0], ["La", "2m", 0.0382, 0, 0.338], ["La", "2m", 0.3435, 0, 0.8621], ["Y", "2m", 0.4245, 0, 0.3616], ["In", "2n", 0.263, 0.5, 0.5737], ["In", "2n", 0.3005, 0.5, 0.1302]], "relaxed_in": "r²SCAN", "starting_structure": "a calculated one from the Alexandria database"}, "ground_state": {"method": "r²SCAN", "program": "our DFT code", "energy_above_hull_meV_per_atom": 94, "magnetic_order": "antiferromagnetic", "kind_of_order_is_decided_in_this_method": false}, "notes_on_the_results": {"notes": ["The remaining notes are on the crystal's structure and ground state.", "The magnetic order is undecided, since the lowest states are too close to rank with confidence. DFT often gives a metal weak moments that the real one lacks, so this one's may not be real."]}, "run_times": {"this_property": ["Our DFT code, r²SCAN single point with Bader charges (22 atoms, 144 k-points, spin-polarised): 4.2 min on 16 vCPUs (Intel Xeon)."]}}